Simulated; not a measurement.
{"formula": "FeSc(AsO4)2", "space_group": "I-4m2", "property": "infrared spectrum", "method": {"name": "r²SCAN+U (U = 2.5 eV on Fe), from the harmonic vibrations at Γ and the Born charges, with those charges from Berry phases, and with the electronic permittivity in HSE06", "program": "dft", "known_error": "In our tests of r²SCAN on 200 measured infrared and Raman lines of 41 crystals, half of the frequencies were within 1.6% and nine in ten within 7%, soft ones worst, but no intensity was compared with a measurement; none of those tests was on a magnet."}, "notes": ["In our tests HSE06's electronic permittivity was 5% below the measured one in MnO, and 7 to 25% below PBEsol+U's in four oxides.", "By symmetry, the optical modes are 4A1 + 2B1, seen in Raman spectra alone; 7B2 + 9E, seen in both Raman and infrared spectra; and 2A2, seen in neither.", "Only a few kinds of bond are examined in naming a mode's motion, so it may also stretch others.", "The magnetic order has less symmetry than the atoms, and the modes are averaged over its domains, so any splitting that it causes is left out.", "The lines are at their harmonic, transverse frequencies. Stability away from Γ wasn't calculated. Intensities are areas, averaged over directions and for a mole of the formula as it's written. A relative one has the largest as 100, and is null where symmetry forbids the line. Brackets give the direction of the field that is absorbed. Only the main shares of the kinetic energy are given.", "The remaining notes are on the crystal's structure and ground state.", "In our tests on oxides, the gap in r²SCAN with a U missed measured ones by 0.5 eV on average, and was about as often too wide as too narrow.", "r²SCAN+U can choose the wrong magnetic order, or give one to a crystal that really has none."], "values": {"infrared_active_lines": 16, "strongest_line_cm-1": 767, "its_intensity_km_per_mol": 3530, "total_intensity_km_per_mol": 10574, "highest_polar_longitudinal_frequency_cm-1": 962, "lines": [{"frequency_cm-1": 93, "symmetry": "A2", "relative_intensity": null, "raman_active": false, "kinetic_energy": "O 100%", "motion": "turns AsO₄ groups"}, {"frequency_cm-1": 129, "symmetry": "E (⊥ c)", "relative_intensity": 5, "raman_active": true, "kinetic_energy": "O 71%, Fe 20%", "motion": "turns AsO₄ groups"}, {"frequency_cm-1": 129, "symmetry": "B2 (∥ c)", "relative_intensity": 16, "raman_active": true, "kinetic_energy": "Fe 76%", "motion": "stretches Fe–O"}, {"frequency_cm-1": 152, "symmetry": "E (⊥ c)", "relative_intensity": 0, "raman_active": true, "kinetic_energy": "As 52%, O 36%", "motion": "shifts AsO₄ groups"}, {"frequency_cm-1": 215, "symmetry": "B1", "relative_intensity": null, "raman_active": true, "kinetic_energy": "O 100%", "motion": "bends AsO₄ groups"}, {"frequency_cm-1": 216, "symmetry": "E (⊥ c)", "relative_intensity": 43, "raman_active": true, "kinetic_energy": "Fe 49%, O 26%", "motion": "stretches Fe–O"}, {"frequency_cm-1": 222, "symmetry": "A2", "relative_intensity": null, "raman_active": false, "kinetic_energy": "O 100%", "motion": "turns AsO₄ groups"}, {"frequency_cm-1": 241, "symmetry": "B2 (∥ c)", "relative_intensity": 19, "raman_active": true, "kinetic_energy": "As 38%, O 32%, Sc 29%", "motion": "shifts AsO₄ groups"}, {"frequency_cm-1": 288, "symmetry": "E (⊥ c)", "relative_intensity": 28, "raman_active": true, "kinetic_energy": "O 68%, As 20%", "motion": "bends AsO₄ groups"}, {"frequency_cm-1": 294, "symmetry": "B2 (∥ c)", "relative_intensity": 19, "raman_active": true, "kinetic_energy": "Sc 41%, O 31%, As 28%", "motion": "stretches Sc–O"}, {"frequency_cm-1": 320, "symmetry": "E (⊥ c)", "relative_intensity": 0, "raman_active": true, "kinetic_energy": "O 53%, Sc 32%"}, {"frequency_cm-1": 327, "symmetry": "E (⊥ c)", "relative_intensity": 3, "raman_active": true, "kinetic_energy": "O 66%, Sc 24%", "motion": "turns AsO₄ groups"}, {"frequency_cm-1": 357, "symmetry": "B1", "relative_intensity": null, "raman_active": true, "kinetic_energy": "O 100%", "motion": "bends AsO₄ groups"}, {"frequency_cm-1": 373, "symmetry": "A1", "relative_intensity": null, "raman_active": true, "kinetic_energy": "O 100%", "motion": "bends AsO₄ groups"}, {"frequency_cm-1": 434, "symmetry": "E (⊥ c)", "relative_intensity": 1, "raman_active": true, "kinetic_energy": "O 80%", "motion": "bends AsO₄ groups"}, {"frequency_cm-1": 451, "symmetry": "B2 (∥ c)", "relative_intensity": 10, "raman_active": true, "kinetic_energy": "O 45%, As 41%", "motion": "bends AsO₄ groups"}, {"frequency_cm-1": 489, "symmetry": "A1", "relative_intensity": null, "raman_active": true, "kinetic_energy": "O 100%", "motion": "bends AsO₄ groups"}, {"frequency_cm-1": 525, "symmetry": "B2 (∥ c)", "relative_intensity": 0, "raman_active": true, "kinetic_energy": "O 80%, As 18%", "motion": "bends AsO₄ groups"}, {"frequency_cm-1": 767, "symmetry": "E (⊥ c)", "relative_intensity": 100, "raman_active": true, "kinetic_energy": "O 82%, As 18%", "motion": "stretches As–O antisymmetrically"}, {"frequency_cm-1": 836, "symmetry": "B2 (∥ c)", "relative_intensity": 31, "raman_active": true, "kinetic_energy": "O 82%, As 18%", "motion": "stretches As–O antisymmetrically"}, {"frequency_cm-1": 839, "symmetry": "E (⊥ c)", "relative_intensity": 12, "raman_active": true, "kinetic_energy": "O 85%", "motion": "stretches As–O antisymmetrically"}, {"frequency_cm-1": 862, "symmetry": "A1", "relative_intensity": null, "raman_active": true, "kinetic_energy": "O 100%", "motion": "stretches As–O symmetrically"}, {"frequency_cm-1": 912, "symmetry": "B2 (∥ c)", "relative_intensity": 12, "raman_active": true, "kinetic_energy": "O 85%", "motion": "stretches As–O antisymmetrically"}, {"frequency_cm-1": 929, "symmetry": "A1", "relative_intensity": null, "raman_active": true, "kinetic_energy": "O 100%", "motion": "stretches As–O symmetrically"}]}, "structure": {"cell": {"a": 6.626, "c": 6.107}, "sites": [["Fe", "2a", 0, 0, 0], ["Sc", "2c", 0, 0.5, 0.25], ["As", "2b", 0, 0, 0.5], ["As", "2d", 0, 0.5, 0.75], ["O", "8i", 0.1871, 0, 0.6855], ["O", "8i", 0.3095, 0, 0.0656]], "relaxed_in": "r²SCAN+U (U = 2.5 eV on Fe)", "starting_structure": "a calculated one from the Alexandria database"}, "ground_state": {"method": "r²SCAN+U", "program": "dft", "energy_above_hull_meV_per_atom": 54, "magnetic_order": "antiferromagnetic"}, "notes_on_the_results": {"notes": ["The Born charges, as means over directions and each element's atoms, are 4.35 for Fe, 4.15 for Sc, 3.98 for As and −2.06 for O. A line's dipole needn't follow from the mean Born charges, since their principal values run from 3.28 to 5.06 for As and from −3.22 to −1.08 for O."]}, "run_times": {"this_property": ["r²SCAN+U finite-difference Γ-point phonons with their ground state (24 atoms, 48 k-points, spin-polarised): 8.7 min on 16 vCPUs (Intel Xeon).", "r²SCAN+U single point with Berry-phase polarisation, 21 runs (24 atoms, 108 k-points, spin-polarised): 17 to 46 s each on 16 vCPUs, summing to 12 min.", "HSE06 single point (24 atoms, 18 k-points, spin-polarised): 42 s on 16 vCPUs (AMD EPYC).", "HSE06 DFPT permittivity and Born charges with their ground state (24 atoms, 18 k-points, further k-points of its own for the field's response, spin-polarised): 3.6 min on 32 vCPUs (AMD EPYC).", "Together these used 7.5 vCPU-hours."]}}